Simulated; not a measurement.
{"formula": "Cs2Te", "space_group": "Pnma", "property": "effective masses", "method": {"name": "r²SCAN+rVV10 without spin–orbit coupling or phonons, as the bare bands' conductivity masses, averaged over each edge's carriers at 300 K", "program": "The DFT code and BoltzTraP2 26.3.1", "known_error": "In our tests against HSE06 with spin–orbit coupling, r²SCAN's mean masses were 8% off for the electrons of 12 semiconductors and 13% off for the holes of nine, which were mostly too light."}, "notes": ["A carrier's mass is the harmonic mean over directions.", "The distance to the next band is the least at one k-point, among the states within 0.1 eV of the edge.", "Spin–orbit coupling on its heavy atoms can change the masses markedly.", "The remaining notes are on the crystal's structure and ground state.", "The gap in r²SCAN+rVV10 is typically 20 to 30% too narrow, by our tests.", "With spin–orbit coupling a gap in r²SCAN+rVV10 is usually too narrow, so it needn't be nearer the real one than the gap without."], "structure": {"cell": {"a": 8.351, "b": 6.056, "c": 11.527}, "sites": [["Cs", "4c", 0.0289, 0.25, 0.2012], ["Cs", "4c", 0.1921, 0.25, 0.5755], ["Te", "4c", 0.233, 0.25, 0.8969]], "relaxed_in": "r²SCAN+rVV10", "starting_structure": "a calculated one from the Materials Project"}, "values": {"electron_mass_mₑ": 0.32, "electron_masses_by_direction_mₑ": {"along c": 0.29, "along b": 0.29, "along a": 0.39}, "electron_density_of_states_mass_mₑ": 0.31, "effective_density_of_conduction_states_at_300_K_per_cm3": 4.3e+18, "conduction_bottom_at": "Γ", "distance_to_the_next_conduction_band_eV": 0.26, "hole_mass_mₑ": 1.7, "hole_masses_by_direction_mₑ": {"along a": 0.98, "along b": 2.6, "along c": 2.6}, "hole_density_of_states_mass_mₑ": 2.0, "effective_density_of_valence_states_at_300_K_per_cm3": 7.1e+19, "valence_top_at": "Γ", "distance_to_the_next_valence_band_eV": 0.0}, "ground_state": {"method": "r²SCAN+rVV10", "program": "dft", "energy_above_hull_meV_per_atom": 0, "magnetic_order": "none"}, "run_times": {"this_property": ["r²SCAN+rVV10 single point with band energies, 6 runs (12 atoms, 16 k-points): from 11 s (bands at 26 k-points) to 43 s (bands at 320 k-points) on 16 vCPUs (AMD EPYC), summing to 2.5 min.", "BoltzTraP2, band interpolation and Boltzmann transport (12 atoms, 12 bands, 469 irreducible k-points): 10 s on 4 vCPUs (Intel Xeon).", "Together these used 40 vCPU-minutes."]}}